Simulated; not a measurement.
{"formula": "TlCo2CrCl8", "space_group": "R-3", "property": "refractive index and optical absorption", "method": {"name": "r²SCAN+U+rVV10 by independent particles, moved to HSE06's gap, without excitons, local fields, phonons or spin–orbit coupling", "program": "dft", "known_error": "We have no test on magnets, and in our tests on 54 other crystals with direct gaps over 1.2 eV, it missed the refractive index measured below the gap by 3% on average."}, "notes": ["In a magnet one shift for all transitions is crude, and those within an ion's own shell, which colour many such crystals, are missing. If p, d or f levels of Tl form a band edge, spin–orbit coupling mixes them, which can brighten a weak or forbidden transition, though not one that parity forbids.", "The onsets share the error of HSE06's gap. In our tests on 44 magnetic insulators of 3d metals, HSE06 missed the measured gap, mostly an edge of absorption, by 0.7 eV on average, and was usually too wide.", "Coordinates of k are in the reciprocal axes of the conventional cell.", "The remaining notes are on the crystal's structure and ground state.", "In our tests on five chlorides and bromides, the gap in r²SCAN with a U was up to 1.5 eV too narrow.", "r²SCAN+U+rVV10 can choose the wrong magnetic order, or give one to a crystal that really has none."], "caution": "The crystal's structure or ground state is in some doubt; see the notes after the results.", "values": {"refractive_index_at_long_wavelengths": 1.98, "electronic_permittivity": 3.91, "refractive_index_at_589_nm": 2.05, "refractive_index_at_589_nm_by_polarisation": {"across c": 2.05, "along c": 2.06}, "birefringence_at_long_wavelengths": 0.002, "birefringence_at_589_nm": 0.009, "abbe_number": 14, "onset_of_direct_absorption_at_1_per_μm_eV": 2.97, "onset_above_band_gap_eV": 0.07, "onset_of_direct_absorption_at_10_per_μm_eV": 3.1, "direct_absorption_at_589_nm_per_μm": 0, "efficiency_of_an_ideal_solar_cell_0.5_μm_thick_by_direct_absorption_percent": 4.8}, "structure": {"cell": {"a": 6.083, "c": 26.292}, "sites": [["Tl", "3a", 0, 0, 0], ["Co", "6c", 0, 0, 0.2431], ["Cr", "3b", 0, 0, 0.5], ["Cl", "6c", 0, 0, 0.327], ["Cl", "18f", 0.0264, 0.3273, 0.552]], "relaxed_in": "r²SCAN+U+rVV10 (U = 2.3 eV on Co and 1 eV on Cr)", "starting_structure": "a calculated one from the Alexandria database"}, "ground_state": {"method": "r²SCAN+U+rVV10", "program": "dft", "energy_above_hull_meV_per_atom": 79, "magnetic_order": "ferrimagnetic", "kind_of_order_is_decided_in_this_method": false}, "notes_on_the_results": {"notes": ["Every transition is moved up by 0.93 eV, which makes the least direct gap 2.97 eV, as in HSE06. The band gap in HSE06 is 2.90 eV, and without phonons nothing is absorbed between the two.", "The transition across r²SCAN+U+rVV10's least direct gap, at the zone-boundary point k = (0.5, 0, 0.5), is weak: its Kane energy 2|p|²/m is 0.08 eV, as a mean over polarisations (0.06 across c and 0.11 along c). The first transition at that point whose mean Kane energy is 1 eV or more lies 2.90 eV higher.", "The polarisations' onsets lie close together: their spread, from where one reaches 1 per μm to where all do, is 0.01 eV.", "Up to 10 eV, the mean ε₂, smoothed by 0.1 eV, has peaks of 1.0 at 3.2 eV and 6.0 at 6.5 eV.", "Sunlight (AM1.5G) offers 2.5 mA/cm² above the band gap of 2.90 eV, of which a film 500 nm thick on a mirror, with no reflection at its front, absorbs 2.0 by direct transitions. With only the radiative loss of a perfect absorber with that gap, a film's efficiency would be 4.8%.", "The remaining notes are on the crystal's structure and ground state.", "The magnetic order is undecided, since the lowest states are too close to rank with confidence.", "The gap depends on the order: in r²SCAN+U+rVV10 and on the same k-points, another state, with opposed spins and no net moment, has a gap that is 0.09 eV wider."]}, "run_times": {"this_property": ["HSE06 single point with band energies (12 atoms, 32 k-points, bands at 2 k-points, spin-polarised): 61 s on 16 vCPUs (Intel Xeon).", "r²SCAN+U+rVV10 single point with independent-particle optics (12 atoms, 196 k-points, 128 bands, k·p interpolation between the k-points, spin-polarised): 42 s on 16 vCPUs (Intel Xeon).", "r²SCAN+U+rVV10 single point with independent-particle optics (12 atoms, 196 k-points, 1 k-point for the optics, 36 empty bands, spin-polarised): 50 s on 16 vCPUs (Intel Xeon).", "Together these used 41 vCPU-minutes."]}}